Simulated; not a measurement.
{"formula": "CaEu2YbAs2O", "space_group": "Immm", "property": "relaxed structure and formation energy", "method": {"name": "r²SCAN", "program": "dft", "known_error": "On compounds other than oxides and halides in our tests, it missed measured formation enthalpies by 0.06 eV per atom and volumes by 1.6% on average. Its competing phases and elements may have used any of our builds. Put on one zero, their energies agreed within 0.13 meV per atom in nine of ten, but about one magnetic run in fifty ended in another state."}, "notes": ["A learned potential took the relaxation's first steps, and DFT finished it. No distortion of lower symmetry was looked for, except any that an order of spins or orbitals brings, so the crystal may be unstable against one.", "The hull is built from a list of measured and predicted phases of these elements, in the same method. Most of those were relaxed by a learned potential and then loosely by DFT, which in a few left the potential's cell as it was.", "The states at the Fermi level are averaged over about 0.1 eV.", "Our list of phases has no other structure of this formula, so none was compared.", "r²SCAN can make the volume of a compound of divalent Eu 5% too small. r²SCAN binds trivalent Yb too weakly, by about 0.6 eV for each Yb atom beyond its usual error, and divalent YbCl₂ by 0.4, in our tests against measurement.", "r²SCAN can choose the wrong magnetic order in a metal."], "structure": {"cell": {"a": 4.58, "b": 4.553, "c": 15.835}, "sites": [["Ca", "2a", 0, 0, 0], ["Eu", "4j", 0.5, 0, 0.3278], ["Yb", "2c", 0.5, 0.5, 0], ["As", "4j", 0.5, 0, 0.1317], ["O", "2d", 0.5, 0, 0.5]], "relaxed_in": "r²SCAN", "before_relaxation": {"source": "a calculated one from the Open Quantum Materials Database", "space_group": "Immm", "cell": {"a": 4.558, "b": 4.571, "c": 15.727}, "sites": [["Ca", "2a", 0, 0, 0], ["Eu", "4j", 0.5, 0, 0.3312], ["Yb", "2c", 0.5, 0.5, 0], ["As", "4j", 0.5, 0, 0.1343], ["O", "2d", 0.5, 0, 0.5]]}}, "values": {"formation_energy_eV_per_atom": -1.954, "energy_above_hull_meV_per_atom": 4, "cohesive_energy_eV_per_atom": 4.39, "band_gap_eV": 0.0, "states_at_fermi_level_per_eV_per_atom": 0.25, "unenhanced_sommerfeld_coefficient_mJ_per_K2_per_mol_of_atoms": 0.58, "density_g_per_cm3": 6.87, "volume_Å3_per_atom": 23.59, "magnetic_order": "ferromagnetic", "kind_of_order_is_decided_in_this_method": true, "net_moment_μB_per_formula_unit": 13.99, "formation_energy_with_spin_orbit_eV_per_atom": -1.952, "band_gap_with_spin_orbit_eV": 0.0, "states_at_fermi_level_with_spin_orbit_per_eV_per_atom": null, "dimensions_of_bonding": 3, "is_polar": false, "nearest_neighbours_Å": {"Ca–O": 2.28, "Yb–O": 2.29, "Eu–O": 2.73, "Yb–As": 3.09}, "neighbours": {"Ca": "2 O at 2.28 Å (180° apart) and 4 As at 3.10 Å [CaO₂As₄ octahedron, angles 85 to 95°]", "Eu": "1 O at 2.73 Å, 5 As (1 at 3.11 and 4 at 3.29 Å), 2 Ca at 3.55 Å and 2 Yb at 3.56 Å [EuOAs₅ octahedron, angles 79 to 101°]", "Yb": "2 O at 2.29 Å (180° apart), 4 As at 3.09 Å, 4 Ca at 3.23 Å and 4 Eu at 3.56 Å [YbO₂As₄ octahedron, angles 85 to 95°]", "As": "2 Yb at 3.09 Å, 2 Ca at 3.10 Å and 5 Eu (1 at 3.11 and 4 at 3.29 Å)", "O": "2 Ca at 2.28 Å, 2 Yb at 2.29 Å and 2 Eu at 2.73 Å"}, "lowest_mixture_of_other_formulas": [{"formula": "Ca2Eu2As2O", "space_group": "I4/mmm", "share_of_atoms": 0.5, "formation_energy_eV_per_atom": -1.959, "structure_is_from": "OQMD"}, {"formula": "Eu2Yb2As2O", "space_group": "I4/mmm", "share_of_atoms": 0.5, "formation_energy_eV_per_atom": -1.956, "structure_is_from": "OQMD"}], "energy_above_that_mixture_meV_per_atom": 4}, "notes_on_the_results": {"notes": ["The values with spin–orbit coupling rest on a further run, with no atom moved and the spins started along c. All the others leave it out. The states vary steeply with energy near the Fermi level, so their average can be far from the density at that level itself.", "Through its 4 As and 2 O, Ca shares faces with 4 Eu and 4 Yb, edges with 2 Ca, and corners with 2 Ca (Ca–O–Ca 180°) and 12 Eu. Through its 5 As and 1 O, Eu shares faces with 2 Ca and 2 Yb, edges with 8 Eu, and corners with 6 Ca, 5 Eu (Eu–O/As–Eu 158 to 180°) and 6 Yb. Through its 4 As and 2 O, Yb shares faces with 4 Ca and 4 Eu, edges with 2 Yb, and corners with 12 Eu and 2 Yb (Yb–O–Yb 180°).", "The formation energy is relative to fcc Ca, distorted bcc Eu (antiferromagnetic in r²SCAN), fcc Yb, black As (not its usual form) and O₂ molecules.", "It has no gap, as the valence and conduction bands overlap, by at least 0.24 eV. r²SCAN puts europium's and ytterbium's filled 4f states too high, which often closes a gap, and then makes its magnetic order unreliable. In that functional the crystal's electrons nearly fill whole bands, so the real one may well be a semiconductor.", "With spin–orbit coupling it has no gap, as the valence and conduction bands, of both spins together, overlap by at least 0.15 eV. Without it there is none, as they overlap by at least 0.16 eV. The two overlaps come from different k-points, so a change in them needn't all be the coupling's."]}, "run_times": {"relaxation_and_ground_state": ["The learned potential PET-OMat, first guess at the structure, which DFT may not use (7 atoms): 11 s on 4 vCPUs (AMD EPYC).", "r²SCAN single point, 3 runs (7 atoms, spin-polarised): from 20 s (64 k-points) to 70 s (288 k-points, light settings) on 4 vCPUs (Intel Xeon), summing to 2.0 min.", "r²SCAN single point, 14 runs (spin-polarised): from 14 s (14 atoms, 144 k-points, light settings) to 2.1 min (28 atoms, 120 k-points, light settings) on 16 vCPUs (Intel Xeon), summing to 9.8 min.", "r²SCAN relaxation (7 atoms, 243 k-points, spin-polarised, 6 steps): 26 s on 16 vCPUs (Intel Xeon).", "r²SCAN single point with band energies, 6 runs (7 atoms, 576 k-points, spin-polarised): from 19 s (bands at 4 k-points) to 36 s (bands at 356 k-points) on 16 vCPUs, summing to 2.5 min.", "r²SCAN single point with density of states (7 atoms, 147 k-points, 1,176-point k-mesh for the density of states, spin-polarised): 28 s on 16 vCPUs (Intel Xeon).", "r²SCAN+SOC single point with density of states (7 atoms, 147 k-points, 1,176-point k-mesh for the density of states): 1.9 min on 16 vCPUs (Intel Xeon).", "r²SCAN+SOC single point with band energies (7 atoms, 147 k-points, bands at 15 k-points): 34 s on 16 vCPUs (Intel Xeon).", "Together these used 4.3 vCPU-hours."]}}